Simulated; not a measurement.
{"property": "binding of a point defect to a dislocation", "host": "SiC", "host_structure": "zinc-blende", "dislocation": "Lomer edge dislocation", "burgers_vector": "1/2⟨110⟩, 3.08 Å long", "line": "⟨110⟩", "glide_plane": "{001}", "core": "Si core", "form": "5/7 ring (rings as seen along the line)", "defect": "N in place of Si", "series": ["Substitutes for Si, and its vacancy, at the Lomer edge dislocation (Si core) in 3C-SiC, by defect", "N in place of Si at the dislocations of 3C-SiC, by dislocation"], "definition": "The defect's energy in the perfect crystal less that at its best place found at the core, each over the same cell without it, so that a positive value means attraction. The defect is defined by the atoms added and removed, and may take any shape. The main value has the Fermi level at the middle of each method's own gap, and on each side the charge that HSE06 makes stable there, among those found. The cores' own bands keep their filling. The guest has left its site and is bonded to Si, as when it changes places with a neighbour, both at the core and in the perfect crystal. No start had the guest and that neighbour far apart, which may be lower still.", "cell": "A periodic cell of 560 atoms, 12.3 Å long along the line, has two straight dislocations of opposite sign. Each lies 15 Å from the nearest other, and the cell was strained to cancel its mean stress, except along the line. The two cores are chemically unlike. One dislocation takes the defect.", "method": "Plane-wave PAW DFT in our DFT code, at 0 K, with no vibrations or spin–orbit coupling. Every run has a cutoff of 330 eV (the middle of its fade, and below the program's default for many elements) and Gaussian smearing of 0.01 eV. r²SCAN relaxed the structures, at its own lattice. The values in HSE06 and a dielectric-dependent r²SCAN hybrid (15.3% exact exchange, which is 1/ε∞ in r²SCAN) are single points on those. Each supercell's energy follows our DFT code's search for lower electronic states, magnetic ones included. The reference is a perfect supercell of 576 atoms with the same length along the line. Forces are under 0.02 eV/Å, at the k-point (¼, ¼, ¼). Charged cells have Kumagai and Oba's correction, with r²SCAN's static permittivity (a mean of 9.8), and the two cells are aligned by the potential at the atoms farthest from the cores. A charge counts only where our own test finds its carriers bound to the defect, and not spread through the cell or along a core. A carrier that only a hybrid's own relaxation would trap is missed.", "search": "At the core the learned potential PET-MAD made 53 relaxations, from unlike sites and from random leaps. At each charge of the main search another learned potential relaxed 31 starts. DFT relaxed 24 structures: the lowest of those and some sites picked for their strain or bonding, and at other charges its own lowest and some with a bond opened, and some in which the guest had changed places with a neighbour, on selected bonds only. The perfect crystal was searched likewise, with 11 in DFT, some from such a change of places.", "known_errors": "This kind of calculation missed its small check against measurements. In Si, r²SCAN binds neutral O 44% and neutral B 90% more strongly than measured, and neutral Au 53% more weakly, though measurements average over sites. A weaker check of sites, mostly against images of nitride alloys, passed with 9 of 10: in eight cases in GaN, AlN and diamond (four from one experiment) r²SCAN puts the solute on the observed side of the core, as its size alone would, and in GaN it picks the dislocation that gathers more Al, but not the one that gathers more Mg. Binding energies in other hosts, and the charge levels, are unchecked. In 15 repeats, a cell with 1.8 times the atoms changed r²SCAN's binding by 0.025 eV (3%) on average, and by up to 0.08 eV (20%) for a charged dopant in GaAs. In 5, a longer line changed it by 0.016 eV (1%) on average. In 29 random cases, two searches from different seeds, one twice as wide and neither with exchanges of atoms, gave main values within 0.05 eV in 25. For a vacancy and an interstitial in SiC they differed by 0.6 and 0.7 eV (19 and 66%). In 6 cases the energy at some charge differed by over 0.1 eV, so the other charges and the levels are less sure. On 67 bindings in 14 semiconductors, r²SCAN in VASP differed by 0.024 eV (2%) on average, and at most by 0.18 eV (43%), for Cu in InP. That leaves out five in which VASP ended in another spin state, and those in which it gave no value. In 58 tests of r²SCAN, PBEsol and RPBE on small cells, these settings gave forces within 0.5% of those at 600 eV with the default cores.", "doubts": ["Some of these results are doubtful; see the notes after them."], "charge": {"at_the_core": 1, "in_the_perfect_crystal": 1}, "binding_energy_eV": {"r²SCAN": 2.29, "HSE06": 2.29, "dielectric-dependent r²SCAN hybrid": 2.35}, "agreement": "All find attraction. They span 0.06 eV, or 3% of their mean size.", "by_charge": {"+1": {"r²SCAN at the core": "3 Si at 1.74–1.75 Å, 0.0 μB", "r²SCAN in the perfect crystal": "3 Si at 1.78–1.79 Å, 0.0 μB", "binding_eV": {"r²SCAN": 2.29, "HSE06": 2.29}}, "0": {"r²SCAN at the core": "3 Si at 1.71–1.75 Å, 1.0 μB", "r²SCAN in the perfect crystal": "3 Si at 1.77 Å, 1.0 μB", "binding_eV": {"r²SCAN": 2.36, "HSE06": 2.31}}, "−1": {"r²SCAN at the core": "3 Si at 1.70–1.74 Å, 0.0 μB, but not stable while the clean core is neutral, so the core itself may hold these carriers", "r²SCAN in the perfect crystal": "3 C at 1.56–1.57 Å, 0.0 μB, and metastable, as freeing carriers to a band gains 3.81 eV"}, "−2": {"r²SCAN at the core": "leaves electrons in a band", "r²SCAN in the perfect crystal": "not calculated"}, "−3": {"r²SCAN at the core": "leaves electrons in a band", "r²SCAN in the perfect crystal": "not calculated"}}, "charge_levels": {"about": "Transitions between the charges that count, in eV above the perfect crystal's valence edge, so with no shallow, hydrogen-like ones. HSE06 has only the charges that r²SCAN makes stable, or nearly so, in or near its gap, at the core or in the crystal. The core's are given only within the window in which the clean core stays neutral, as judged by the clean array's bands and by opening a bond to trap two carriers.", "r²SCAN": {"crystal's_gap": 1.72, "in_the_perfect_crystal": {"+1/0": 1.31}, "window": [0.34, 1.66], "at_the_core": {"+1/0": 1.24}, "binding_eV_with_the_Fermi_level_at_the_window's_ends": [2.29, 2.36]}, "HSE06": {"crystal's_gap": 2.23, "in_the_perfect_crystal": {"+1/0": 1.73}, "window": [0.34, 2.18], "at_the_core": {"+1/0": 1.71}, "binding_eV_with_the_Fermi_level_at_the_window's_ends": [2.29, 2.31]}}, "by_place": {"about": "r²SCAN's binding at each unlike place that it relaxed, with the charge +1 there and in the perfect crystal. In the crystal the guest has changed places with a neighbour, so a place where it has kept its site is omitted, unless that is the best. Where the guest has left its site, x and y are its own, and the volume is that site's. ", "columns": ["x from the core's middle (Å)", "y", "the clean site's volume (% over the crystal's)", "nearest atoms", "binding (eV)"], "rows": [[0.0, -5.4, -11.1, "3 Si at 1.74–1.75 Å", 2.29], [-1.4, -3.3, 13.5, "3 Si at 1.72–1.77 Å", 2.17], [1.3, -3.4, -11.1, "1 C + 3 Si at 1.63–1.90 Å", 1.83], [-2.1, -1.0, 13.5, "1 C + 2 Si at 1.62–1.95 Å", 1.01]]}, "structures_in_r²SCAN": {"about": "Of the main states. Atoms are given in Å from the guest, with z along the line, and at the core y normal to {001}. The crystal's nearest neighbours are 1.89 Å apart. A Löwdin charge depends on its basis, and suits only a comparison of the two places.", "clean_core": {"period_ang": 3.08, "in_6.16_ang_of_line": {"rings_of_3_4_5_or_7_atoms": {"5": 4, "7": 4}, "atoms_without_their_four_usual_neighbours": {"Si bonded to 3 C and 1 Si": 4}}, "shortest_and_longest_bonds_ang": {"Si–C": [1.8, 2.18], "Si–Si": [2.3, 2.3]}, "least_and_greatest_bond_angle_deg": [97, 129]}, "at_the_core": {"ang_from_the_core's_middle": 5.4, "side": "the extra half-plane's (compressed)", "clean_site's_Voronoi_volume_percent_over_the_crystal's": -11.1, "clean_site's_neighbours": {"C": 4}, "electron's_potential_energy_at_the_clean_site_over_the_far_atoms'_eV": 0.55, "nearest_atoms": "3 Si at 1.74–1.75 Å", "ang_off_its_site": 2.0, "host_atoms_that_moved_over_0.3_bonds": 1, "Lowdin_charge_e": -0.95, "moment_added_to_the_cell_muB": 0.0, "charge_correction_eV": 0.1, "shape": "The guest has left its site and is bonded to Si, as when it changes places with a neighbour. The clean site is the one that it has left.", "atoms": ["N 0.00 0.00 0.00", "Si 0.00 1.04 -1.40", "Si 1.50 -0.90 0.12", "Si -1.50 -0.90 0.12", "C 0.00 1.33 2.07", "C 1.54 -1.93 -1.40", "C -1.54 -1.93 -1.40", "C -1.41 2.16 -1.36", "C 1.41 2.16 -1.36", "C -1.52 -1.89 1.67", "C 1.52 -1.89 1.67", "C 0.00 0.06 -2.95", "C -1.24 2.06 1.75", "C 1.24 2.06 1.75", "C -2.97 0.19 0.15", "C 2.97 0.19 0.15", "C 0.00 0.25 3.09", "Si 0.00 -2.94 -1.40", "Si -1.13 3.16 0.18", "Si 1.13 3.16 0.18", "Si 0.00 -2.94 1.68"]}, "in_the_perfect_crystal": {"nearest_atoms": "3 Si at 1.78–1.79 Å", "ang_off_its_site": 2.13, "host_atoms_that_moved_over_0.3_bonds": 1, "Lowdin_charge_e": -0.94, "moment_added_to_the_cell_muB": 0.0, "charge_correction_eV": 0.09, "shape": "The guest has left its site and is bonded to Si, as when it changes places with a neighbour.", "atoms": ["N 0.00 0.00 0.00", "Si 1.73 0.43 0.00", "Si -0.86 0.43 -1.50", "Si -0.86 0.43 1.50", "C 0.00 -2.60 0.00", "C -0.89 2.30 -1.54", "C -0.89 2.30 1.54", "C 1.78 2.30 0.00", "C 2.62 -0.24 -1.52", "C 2.62 -0.24 1.52", "C -2.62 -0.24 -1.51", "C -2.62 -0.24 1.52", "C 0.00 -0.24 -3.04", "C 0.00 -0.24 3.04", "C -1.52 -2.75 0.00", "C 0.76 -2.75 -1.32", "C 0.76 -2.75 1.32"]}}, "notes_on_the_results": {"doubts": ["So whatever happens over about 5 Å from a core may owe more to the cell than to a lone dislocation."]}, "run_times": ["r²SCAN relaxation of the host alone in the dipole's cell, with a search for lower electronic states, in our DFT code (560 atoms): 261 s on 16 vCPUs (AMD EPYC).", "a search of a defect's sites and shapes, with the learned potential PET-MAD, 2 runs (560 to 576 atoms): 412 to 448 s each on 16 vCPUs (AMD EPYC).", "r²SCAN relaxation of the defect in the dipole's cell, with a search for lower electronic states, in our DFT code, 24 runs (560 atoms): 18 to 61 s each on one H100.", "relaxations with a learned potential, and not DFT, 9 runs (560 to 576 atoms): 4 to 12 s each on one shared H100.", "r²SCAN relaxation of the host after the guest has left, in the dipole's cell, with a search for lower electronic states, in our DFT code, 3 runs (560 atoms): 19 s each on one H100.", "HSE06 single point of the defect in the dipole's cell, with a search for lower electronic states, in our DFT code, 3 runs (560 atoms): 30 to 56 s each on one H100.", "HSE06 single point of the host alone in the dipole's cell, with a search for lower electronic states, in our DFT code (560 atoms): 32 s on one H100.", "r²SCAN relaxation of carriers that the clean core traps, in the dipole's cell, with a search for lower electronic states, in our DFT code, 2 runs (560 atoms): 277 to 365 s each on 16 vCPUs (AMD EPYC).", "dielectric-dependent r²SCAN hybrid single point of the defect in the dipole's cell, with a search for lower electronic states, in our DFT code (560 atoms): 38 s on one H100.", "dielectric-dependent r²SCAN hybrid single point of the host alone in the dipole's cell, with a search for lower electronic states, in our DFT code (560 atoms): 39 s on one H200.", "r²SCAN relaxation of the host alone in the perfect supercell, with a search for lower electronic states, in our DFT code (576 atoms): 245 s on 16 vCPUs (AMD EPYC).", "r²SCAN relaxation of the defect in the perfect supercell, with a search for lower electronic states, in our DFT code, 11 runs (576 atoms): 19 to 56 s each on one H100.", "HSE06 single point of the defect in the perfect supercell, with a search for lower electronic states, in our DFT code, 2 runs (576 atoms): 33 to 43 s each on one H100.", "HSE06 single point of the host alone in the perfect supercell, with a search for lower electronic states, in our DFT code (576 atoms): 29 s on one H200.", "dielectric-dependent r²SCAN hybrid single point of the defect in the perfect supercell, with a search for lower electronic states, in our DFT code (576 atoms): 40 s on one H100.", "dielectric-dependent r²SCAN hybrid single point of the host alone in the perfect supercell, with a search for lower electronic states, in our DFT code (576 atoms): 36 s on one H200."]}